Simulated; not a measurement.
{"formula": "VAuAl", "space_group": "P4/nmm", "property": "a calculation that gave no result", "of": {"calculation": "a calculation of field gradients", "settings": {"element": "Au", "spin_orbit": false}}, "method": {"name": "a calculation of field gradients, for the crystal as relaxed in r²SCAN", "program": "dft"}, "caution": "The crystal's structure or ground state is in some doubt; see the notes after the results.", "structure": {"origin_choice": 2, "cell": {"a": 3.202, "c": 8.977}, "sites": [["V", "2c", 0.25, 0.25, 0.0625], ["Au", "2c", 0.25, 0.25, 0.3878], ["Al", "2c", 0.25, 0.25, 0.7635]], "relaxed_in": "r²SCAN", "starting_structure": "a calculated one from the Alexandria database"}, "ground_state": {"method": "r²SCAN", "program": "dft", "energy_above_hull_meV_per_atom": 67, "magnetic_order": "antiferromagnetic"}, "notes_on_the_results": {"notes": ["The electrons settled in another state when they were calculated again.", "The remaining notes are on the crystal's structure and ground state.", "The crystal lies 67 meV per atom above another structure of this formula, one from our own calculations in space group P6_3/mmc.", "Only some starts reach its moments, and DFT often gives such a metal moments that the real one lacks, so this one's may not be real.", "A further run with spin–orbit coupling ended with markedly other moments than the ground state's, which may or may not be the coupling's doing."]}, "run_times": {"this_calculation": ["r²SCAN single point with electric field gradients, 5 runs (6 atoms, spin-polarised, 800 eV cutoff): from 83 s (1,960 k-points) to 5.0 min (4,332 k-points) on 16 vCPUs (AMD EPYC), summing to 12 min."]}}